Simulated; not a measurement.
{"material": "amorphous Ge₄₁As₂₁Se₃₈", "family": "selector and phase-change alloys", "design": {"base": "Ge", "second": "Se", "second_percent": 38, "third": "As", "third_percent": 21, "fourth": null, "fourth_percent": 0}, "nominal_atomic_percent": {"As": 21.0, "Ge": 41.0, "Se": 38.0}, "method": "One cell of this glass, which learned potentials quenched from the melt and DFT then relaxed. One cell's values scatter about the glass's. The melts were cooled under a load, which was chosen to bring six trial glasses near their measured densities. So fast a quench leaves more disorder than a real glass has, and the composition may really crystallise or unmix. VASP then calculated the cells in r²SCAN+rVV10 at one k-point, without spin. A cell counts as relaxed if no force is over 0.15 eV/Å. A learned potential proposes how the ions follow a strain or a field, and directions in which it slides are pinned. That can leave one cell's modulus a fifth too high. The moduli are Voigt's averages, an upper bound. Neighbours are counted within 0.4 Å of the sum of their covalent radii but not across four-membered rings, and their means are over the atoms. The mean bond length averages each kind of bond's median. The formation energy is from the elements' crystals and molecules, whose runs had their own cutoff and k-meshes, with no correction. The electrons' responses are plain r²SCAN's. The spectrum is of independent electrons on a finer mesh, with the empty bands raised by HSE06's shift. Tauc's line is fitted where α is 100,000 to 400,000 per cm. The index is at 1550 nm, from that spectrum alone. The index leaves out the defects' absorption, below the Tauc gap or under 0.25 eV in r²SCAN. A nearly gapless cell's index can be a fifth from the others'.", "check_against_measurements": {"summary": "Against measurements on chalcogenide films and glasses, this method's mean error, and its root-mean-square error in a change, were: density 3% low and 4% (32 cases, and 1 with no value); Young's modulus 14% low and 20% (32 cases); index 7% high and 11% (18 cases); dielectric constant κ 4% high and 24% (8 cases, and 2 with no value); Tauc gap 22% low and 29% (27 cases). Over amorphous materials of all sorts, they were 1% high and 2% for 50 bond lengths, and 1% high and 13% for 53 coordination numbers. Between like materials the Tauc gap did no better than predicting no change. There were too few cases to judge dielectric constant κ. No formation energy or thermal conductivity was compared.", "properties": {"density": {"bar": "met", "least_change_taken_as_resolved": "10%"}, "Young's modulus": {"bar": "missed, with an error in a change of 20%, against a bar of 13% and 44% for predicting no change", "least_change_taken_as_resolved": "22%"}, "refractive index": {"bar": "missed, with an error in a change of 11%, against a bar of 3.5% and 22% for predicting no change", "least_change_taken_as_resolved": "13%"}, "mean bond length": {"bar": "missed, with an error in a change of 2.7% among films, against a bar of 2% and 22% for predicting no change", "least_change_taken_as_resolved": "4%"}, "mean coordination number": {"bar": "missed, with an error in a change of 13% (15% among films), against a bar of 10% and 69% for predicting no change", "least_change_taken_as_resolved": "17%"}}, "failed": {"Tauc gap, between like materials": "an error in a change of 29%, against a bar of 9% and 24% for predicting no change"}}, "atoms_in_the_cell": {"As": 22, "Ge": 42, "Se": 39}, "density_g_per_cm3": 4.807, "youngs_modulus_gpa": 34.203, "mean_coordination": 3.049, "mean_bond_length_angstrom": 2.453, "formation_energy_ev_per_atom": -0.056, "static_dielectric_constant": 17.611, "refractive_index": 3.759, "tauc_gap_ev": 0.699, "bulk_modulus_gpa": 26.974, "shear_modulus_gpa": 13.271, "electronic_dielectric_constant": 11.828, "hse06_gap_between_levels_at_gamma_ev": 0.716, "failures": [], "structure_from_the_learned_potential": {"cubic_cell_side_angstrom": 13.981, "positions_angstrom": {"As": [[12.194, 7.888, 12.538], [0.585, 0.65, 9.905], [9.618, 9.499, 10.292], [8.253, 11.367, 12.291], [3.458, 10.947, 8.905], [0.728, 12.761, 3.946], [13.673, 9.711, 9.461], [6.515, 6.768, 3.784], [8.732, 7.281, 13.88], [4.433, 12.139, 13.526], [8.525, 0.649, 4.992], [9.002, 12.556, 3.643], [8.248, 1.969, 2.86], [12.859, 12.884, 9.319], [10.571, 12.34, 12.308], [13.428, 7.351, 10.406], [0.953, 11.966, 6.293], [7.211, 9.844, 7.56], [2.039, 1.124, 1.543], [3.819, 13.824, 11.883], [8.306, 13.793, 1.558], [10.845, 2.191, 10.852]], "Ge": [[11.77, 0.928, 1.696], [1.576, 12.876, 11.415], [9.032, 1.847, 12.475], [9.374, 7.272, 9.249], [12.594, 12.64, 6.896], [1.766, 10.417, 10.745], [3.936, 4.541, 3.153], [3.07, 5.761, 1.12], [2.391, 9.341, 13.031], [10.705, 13.778, 10.191], [11.887, 9.886, 11.133], [2.845, 9.336, 7.151], [6.185, 10.876, 5.427], [0.596, 5.185, 1.175], [7.926, 7.446, 7.246], [10.825, 8.544, 2.637], [8.75, 6.762, 4.964], [6.081, 0.429, 5.518], [5.233, 6.173, 13.907], [1.167, 4.369, 5.346], [10.179, 0.213, 13.969], [11.388, 13.311, 3.536], [10.77, 5.058, 5.377], [6.162, 4.03, 13.139], [4.688, 7.124, 9.149], [6.78, 7.469, 1.424], [9.373, 10.928, 8.321], [4.688, 7.116, 11.666], [8.591, 9.765, 0.171], [0.353, 4.776, 7.812], [11.08, 3.767, 8.827], [5.392, 9.477, 9.308], [11.572, 6.288, 9.007], [2.596, 12.751, 1.123], [3.304, 1.685, 13.454], [13.84, 1.188, 0.28], [3.363, 2.117, 3.431], [13.929, 2.778, 12.184], [0.302, 7.562, 1.686], [7.364, 4.196, 9.46], [3.159, 2.057, 7.407], [6.861, 13.023, 13.582]], "Se": [[8.237, 6.021, 10.872], [6.552, 9.871, 1.447], [9.307, 9.016, 4.367], [2.529, 7.198, 8.186], [0.745, 9.616, 6.06], [2.37, 11.302, 2.961], [2.293, 3.53, 12.489], [5.679, 9.377, 11.682], [2.314, 7.132, 12.048], [13.971, 4.022, 3.205], [6.313, 4.456, 3.216], [2.554, 3.842, 8.724], [12.078, 6.714, 6.732], [5.251, 12.671, 6.864], [2.48, 0.03, 8.474], [3.239, 5.503, 5.182], [1.812, 1.889, 5.32], [4.482, 9.093, 5.464], [13.875, 9.133, 13.837], [9.421, 3.861, 7.113], [10.532, 2.777, 2.61], [0.457, 12.737, 13.685], [7.08, 0.68, 11.781], [12.018, 0.528, 5.508], [2.602, 7.889, 2.197], [6.115, 5.832, 7.733], [5.435, 2.375, 6.759], [10.36, 6.555, 1.486], [10.653, 10.442, 1.188], [12.96, 8.12, 3.582], [12.899, 4.496, 13.674], [12.829, 11.482, 3.219], [5.293, 2.304, 0.576], [8.469, 3.797, 13.718], [12.971, 2.716, 7.873], [4.935, 0.348, 3.38], [8.856, 13.205, 8.775], [5.37, 3.768, 10.943], [11.037, 10.83, 6.567]]}}, "structure_relaxed_by_dft": {"cubic_cell_side_angstrom": 13.902, "positions_angstrom": {"As": [[12.116, 7.93, 12.27], [0.574, 0.601, 9.919], [9.828, 9.582, 10.291], [8.286, 11.263, 12.083], [3.513, 10.923, 8.915], [0.688, 12.762, 3.876], [13.781, 9.239, 9.24], [6.395, 6.784, 3.794], [8.6, 7.316, 13.768], [4.414, 11.922, 13.398], [8.53, 0.668, 5.053], [8.878, 12.522, 3.616], [8.282, 2.059, 2.956], [12.761, 12.766, 9.271], [10.578, 12.336, 12.348], [13.477, 7.004, 10.378], [0.945, 12.039, 6.239], [7.219, 9.823, 7.562], [2.053, 0.988, 1.533], [3.761, 13.603, 11.777], [8.184, 13.832, 1.564], [10.781, 2.248, 10.839]], "Ge": [[11.657, 0.934, 1.663], [1.506, 12.64, 11.364], [8.901, 1.928, 12.427], [9.361, 7.327, 9.287], [12.479, 12.668, 6.839], [1.786, 10.143, 10.598], [3.894, 4.403, 3.104], [2.967, 5.656, 1.145], [2.584, 9.029, 12.784], [10.673, 13.731, 10.218], [12.196, 10.142, 10.981], [2.891, 9.394, 7.081], [6.251, 10.878, 5.462], [0.48, 5.138, 1.13], [7.996, 7.47, 7.232], [10.723, 8.522, 2.601], [8.66, 6.727, 4.914], [6.095, 0.476, 5.54], [5.103, 6.256, 0.014], [1.093, 4.322, 5.255], [10.015, 0.298, 13.88], [11.266, 13.272, 3.504], [10.659, 5.035, 5.379], [6.082, 4.094, 13.288], [4.712, 7.177, 9.004], [6.692, 7.542, 1.471], [9.343, 10.927, 8.306], [4.668, 6.612, 11.456], [8.563, 9.775, 0.143], [0.345, 4.813, 7.731], [10.967, 3.805, 8.813], [5.453, 9.484, 9.357], [11.515, 6.282, 8.964], [2.602, 12.541, 1.115], [3.291, 1.56, 13.363], [13.77, 1.068, 0.331], [3.352, 1.999, 3.439], [13.762, 2.577, 12.18], [0.258, 7.515, 1.634], [7.305, 4.185, 9.34], [3.109, 2.056, 7.387], [6.81, 12.939, 13.399]], "Se": [[8.281, 5.897, 10.81], [6.548, 9.955, 1.461], [9.179, 9.002, 4.303], [2.543, 7.227, 8.017], [0.844, 9.693, 5.886], [2.272, 11.169, 2.999], [2.189, 3.377, 12.437], [5.714, 9.182, 11.678], [2.293, 6.785, 11.825], [13.881, 3.82, 3.09], [6.288, 4.472, 3.183], [2.493, 3.862, 8.685], [11.881, 6.794, 6.671], [5.355, 12.65, 6.949], [2.503, 0.035, 8.494], [3.196, 5.413, 5.116], [1.755, 1.845, 5.343], [4.505, 9.163, 5.37], [13.864, 8.988, 13.626], [9.262, 3.837, 7.129], [10.564, 2.844, 2.662], [0.385, 12.548, 13.633], [6.915, 0.804, 11.693], [11.937, 0.65, 5.425], [2.526, 7.756, 2.287], [6.167, 5.85, 7.603], [5.37, 2.432, 6.722], [10.255, 6.557, 1.408], [10.618, 10.438, 1.166], [12.841, 8.035, 3.55], [12.768, 4.47, 13.449], [12.703, 11.404, 3.314], [5.233, 2.246, 0.644], [8.398, 3.861, 13.733], [12.878, 2.744, 7.885], [4.883, 0.201, 3.465], [8.802, 13.195, 8.81], [5.225, 4.047, 11.043], [10.899, 10.88, 6.45]]}}, "run_times": ["melt and quench on a learned NEP in LAMMPS, and an anneal on PET-MAD-S 1.6, 6 runs (97 to 103 atoms): 974 to 1,254 s each on 4 vCPUs (AMD EPYC).", "r²SCAN+rVV10 relaxation in VASP, 6 runs (97 to 103 atoms): 666 to 1,485 s each on 16 vCPUs (AMD EPYC).", "r²SCAN response to a field in VASP, 3 runs (97 to 103 atoms): 2,319 to 3,628 s each on 16 vCPUs (AMD EPYC, Intel Xeon).", "r²SCAN+rVV10 force constants in VASP, 2 runs (97 to 103 atoms): 495 to 679 s each on 16 vCPUs (AMD EPYC, Intel Xeon).", "r²SCAN+rVV10 elastic constants in VASP, 6 runs (97 to 103 atoms): 626 to 1,518 s each on 16 vCPUs (AMD EPYC, Intel Xeon).", "HSE06 levels in VASP, 4 runs (97 to 103 atoms): 107 to 231 s each on 16 vCPUs (AMD EPYC, Intel Xeon).", "r²SCAN optical spectrum in VASP, 4 runs (97 to 103 atoms): 375 to 589 s each on 16 vCPUs (AMD EPYC).", "r²SCAN response to a field in VASP, with no result: 111 s on 16 vCPUs (AMD EPYC)."]}